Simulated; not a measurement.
{"material": "amorphous SiO₂/largely crystalline HfO₂ with an oxide layer of 75% Sc and 25% Ge", "family": "dipole layers between amorphous silica and largely crystalline hafnia", "design": {"dopant": "Ge", "codopant": "Sc", "share": 75}, "added_cations_1e14_per_cm2": {"Ge": 1.81, "Sc": 5.44}, "method": "Learned potentials made this structure. NEP89 quenched the two films, and PET-MAD relaxed them, and then, with every mass set to 25 u, melted the middle of the stack at 5000 K, held it at 3200 K for 4.5 ps, cooled it to 1400 K in 9 ps and then to 100 K, and relaxed it. r²SCAN at 500 eV (PAW, Γ point, dipole correction) then relaxed it for up to 12 steps, towards 0.12 eV/Å. Atoms tagged 0 stayed where the potentials put them, and those tagged 2 moved as one body. The undoped stacks' and crystalline oxides' values were calculated beforehand in the DFT code, with the same PAW files. A threshold shift is the vacuum step of a blank, which is the same stack with a layer of HfO₂, less this stack's.", "check_against_measurements": "This method missed its check: for six elements, differences between mean shifts were 0.32 V off, where 0.25 was allowed and predicting no change gives 0.44. That supports a large change's direction, and not its size. The other quantities are unchecked. No measured shift was compared for Ge. Measured with Sc alone, in other stacks: −0.05 V for a whole film of its oxide, with fixed charge taken out (Adachi et al., ECS Transactions 11(4), 157, 2007).", "limits": "There is no silicon channel, gate metal or fixed charge, and the layer was put at the interface by hand. The potentials have no explicit long-range electrostatics. PET-MAD's energies favour large dipoles more than r²SCAN's do, so it probably exaggerates differences between layers. The slab's free faces can set its gap. The melt's height is fixed by an assumed volume for each oxide, which the added thickness mostly repeats.", "note": "This is one small glass. Its step scatters from glass to glass by 0.6 to 1.2 V, depending on the layer, so only the mean of many is a prediction. A state's shares are as the DFT code divides it among the atoms, and another division would give other shares.", "zero_of_the_shifts": "The blank only adds HfO₂ to HfO₂, which should shift nothing, yet its vacuum step lies 0.26 ± 0.05 V from that of the stack with no layer, for an unknown cause. So the zero of these shifts is unsure by about that much, and those from the blank were mostly more negative than the measured ones. This layer's mean shift is negative from the blank and positive from the stack with no layer, so the calculation doesn't show which way it moves a threshold.", "threshold_shift_of_all_cells_V": {"mean": -0.05, "standard_error": 0.074, "cells": 128, "mean_from_the_stack_with_no_layer": 0.215}, "r2SCAN": {"vacuum_step_hafnia_less_silica_eV": -0.878, "slab_gap_eV": 4.094, "highest_filled_state_shares": {"O": 0.95, "Si": 0.02, "Hf": 0.01, "Sc": 0.02, "Ge": 0.0}, "lowest_empty_state_shares": {"O": 0.52, "Si": 0.05, "Hf": 0.1, "Sc": 0.21, "Ge": 0.14}, "threshold_shift_V": -0.962, "largest_force_left_eV_per_angstrom": 0.101, "dopants": {"Ge": {"effective_coordination_number": 4.29, "oxygen_bond_angstrom": 1.794, "share_of_its_oxygens_on_Si": 0.67, "share_of_its_oxygens_on_Hf": 0.22}, "Sc": {"effective_coordination_number": 4.59, "oxygen_bond_angstrom": 2.066, "share_of_its_oxygens_on_Si": 0.62, "share_of_its_oxygens_on_Hf": 0.38}}, "Si_O_Si_bridges": 39, "oxygens_on_one_Si": 18, "O_O_bonds": 0}, "structure_from_the_learned_potentials": {"cell_angstrom": [10.5, 10.5, 29.0], "elements": "O Si O Si O O Si Si O Si O Si O O O O Si O O O O Si Si O O O Si O O O O O Si O O O O Si O O O O Si O O Si Si Si O O O Si O O Si O O O O O O Si Si O O O O O Si Si Si Si O Hf O O Hf O O O Hf Hf O O O Hf O Hf O Hf O O Hf O O O O Hf O O O O O Hf Hf O O Hf Hf O O Hf Hf O Hf O O Hf O O O O O O O O Hf O Hf O Hf O O O O O O Hf O O O Hf Hf Hf O O Sc O Sc O O Sc Ge Sc O O O Sc Sc Ge O O O O O", "tags": "001110000111110001010111100110010101011101101011111100110110000000000011112222222112121111212222121111112121222222222121111222211122121211112111111111111111111111111", "positions_angstrom": [[10.264, 2.8, 5.461], [2.263, 7.018, 7.005], [3.787, 0.871, 15.331], [3.973, 4.889, 14.826], [3.713, 6.965, 11.053], [3.798, 2.827, 8.25], [10.419, 5.594, 7.5], [8.931, 3.667, 5.969], [3.517, 6.931, 6.002], [3.196, 2.179, 16.014], [4.302, 1.144, 10.116], [3.532, 2.505, 9.786], [7.674, 3.974, 11.414], [1.937, 2.665, 10.166], [2.628, 7.058, 8.585], [5.298, 7.05, 7.826], [6.586, 6.3, 8.418], [6.986, 8.367, 14.383], [7.691, 7.498, 8.483], [8.866, 6.337, 10.542], [1.378, 5.684, 6.822], [8.127, 9.354, 15.014], [2.11, 4.016, 11.088], [9.212, 2.461, 9.926], [0.162, 0.021, 11.176], [4.754, 1.205, 6.309], [3.985, 2.627, 6.646], [5.981, 9.639, 10.792], [8.393, 9.598, 12.606], [5.816, 10.239, 8.279], [1.142, 0.468, 6.091], [1.595, 3.687, 12.559], [9.658, 3.0, 8.531], [0.032, 0.333, 13.775], [2.437, 2.69, 6.097], [8.736, 1.63, 12.238], [10.167, 6.987, 8.277], [7.555, 5.576, 11.097], [4.795, 9.548, 13.561], [4.322, 6.194, 15.702], [7.506, 3.908, 5.183], [1.383, 8.225, 10.53], [5.761, 0.372, 9.842], [3.308, 9.922, 7.401], [4.604, 4.776, 13.387], [5.055, 7.336, 6.239], [0.46, 9.465, 9.973], [9.049, 7.437, 9.334], [6.384, 5.591, 9.877], [6.804, 1.612, 10.266], [9.441, 8.901, 9.782], [3.877, 9.778, 14.85], [1.452, 8.335, 6.497], [1.031, 9.946, 8.497], [2.361, 6.971, 10.185], [3.826, 3.87, 10.792], [5.306, 8.948, 6.015], [1.682, 5.484, 10.564], [3.068, 2.236, 17.637], [5.923, 6.235, 5.373], [10.247, 4.506, 8.683], [1.723, 9.815, 7.076], [6.281, 4.722, 5.944], [6.855, 5.044, 7.434], [4.933, 3.802, 6.016], [8.547, 2.899, 7.352], [9.44, 5.187, 6.279], [0.447, 2.175, 7.946], [0.943, 2.064, 6.376], [4.836, 10.209, 6.973], [9.556, 0.194, 12.417], [8.028, 2.397, 11.009], [5.999, 2.738, 18.115], [0.549, 9.376, 18.195], [0.682, 6.363, 23.753], [0.677, 8.805, 23.815], [9.432, 2.417, 23.392], [2.428, 6.412, 21.795], [4.178, 6.362, 23.752], [2.429, 1.165, 21.811], [2.428, 7.658, 23.384], [4.288, 3.894, 18.434], [8.235, 0.471, 15.08], [9.428, 9.137, 22.002], [7.67, 7.796, 19.98], [5.931, 2.417, 23.392], [7.672, 8.941, 16.54], [5.95, 1.366, 19.69], [9.385, 8.028, 18.126], [2.528, 6.575, 19.664], [5.926, 6.416, 21.794], [2.446, 10.194, 18.256], [0.681, 5.0, 22.277], [2.429, 3.883, 21.995], [7.68, 8.805, 23.817], [0.68, 3.562, 23.811], [7.651, 0.075, 20.189], [9.429, 7.661, 23.385], [7.777, 2.578, 19.893], [4.221, 7.804, 20.005], [0.825, 7.819, 19.646], [9.341, 2.908, 17.784], [4.136, 2.55, 19.911], [9.474, 6.778, 19.763], [4.179, 10.252, 22.293], [0.454, 0.171, 16.35], [9.432, 6.413, 21.798], [0.432, 4.272, 18.206], [7.68, 10.253, 22.295], [5.931, 3.888, 21.998], [7.681, 1.12, 23.77], [2.43, 2.415, 23.393], [0.679, 10.252, 22.294], [9.433, 3.883, 21.993], [7.683, 4.999, 22.274], [0.683, 1.118, 23.769], [4.177, 8.803, 23.813], [9.514, 1.485, 19.645], [4.181, 1.117, 23.768], [7.611, 5.236, 20.164], [4.172, 5.222, 20.108], [0.489, 5.474, 16.521], [9.326, 0.05, 18.293], [5.93, 9.141, 22.005], [7.683, 3.562, 23.808], [5.93, 1.169, 21.811], [5.929, 7.659, 23.384], [0.675, 0.088, 20.106], [7.624, 9.266, 18.532], [2.301, 5.126, 14.683], [4.179, 4.999, 22.276], [2.428, 9.138, 22.002], [0.843, 2.545, 19.373], [9.43, 1.164, 21.812], [0.951, 8.165, 16.438], [7.678, 6.365, 23.748], [2.949, 7.537, 17.952], [2.489, 1.243, 19.606], [0.637, 5.279, 20.033], [5.926, 10.444, 18.269], [4.179, 3.56, 23.809], [7.609, 4.012, 18.487], [4.246, 9.141, 18.363], [5.921, 6.612, 19.712], [7.641, 6.153, 16.138], [9.604, 8.542, 14.854], [6.404, 8.865, 12.531], [4.193, 0.022, 20.118], [9.396, 6.828, 16.423], [1.739, 2.509, 15.338], [4.42, 9.001, 16.193], [2.231, 6.556, 16.404], [0.683, 9.478, 15.059], [4.883, 5.564, 11.64], [5.885, 5.211, 18.211], [4.134, 3.545, 15.79], [5.954, 7.887, 18.098], [9.792, 1.601, 15.412], [6.143, 7.406, 16.046], [1.149, 3.807, 14.261], [2.479, 4.997, 18.107], [2.325, 9.278, 14.448], [9.227, 5.43, 18.277], [10.002, 3.469, 14.524], [6.701, 6.443, 12.16]]}, "structure_after_r2SCAN": {"cell_angstrom": [10.5, 10.5, 29.0], "elements": "O Si O Si O O Si Si O Si O Si O O O O Si O O O O Si Si O O O Si O O O O O Si O O O O Si O O O O Si O O Si Si Si O O O Si O O Si O O O O O O Si Si O O O O O Si Si Si Si O Hf O O Hf O O O Hf Hf O O O Hf O Hf O Hf O O Hf O O O O Hf O O O O O Hf Hf O O Hf Hf O O Hf Hf O Hf O O Hf O O O O O O O O Hf O Hf O Hf O O O O O O Hf O O O Hf Hf Hf O O Sc O Sc O O Sc Ge Sc O O O Sc Sc Ge O O O O O", "tags": "001110000111110001010111100110010101011101101011111100110110000000000011112222222112121111212222121111112121222222222121111222211122121211112111111111111111111111111", "positions_angstrom": [[10.264, 2.8, 5.461], [2.263, 7.018, 7.005], [3.924, 0.856, 15.276], [4.136, 4.856, 14.767], [3.705, 6.943, 11.042], [3.798, 2.827, 8.25], [10.419, 5.594, 7.5], [8.931, 3.667, 5.969], [3.517, 6.931, 6.002], [3.354, 2.167, 15.968], [4.334, 1.136, 10.116], [3.558, 2.494, 9.788], [7.698, 3.974, 11.417], [1.966, 2.649, 10.175], [2.628, 7.058, 8.585], [5.298, 7.05, 7.826], [6.586, 6.3, 8.418], [7.145, 8.333, 14.34], [7.691, 7.498, 8.483], [8.885, 6.338, 10.53], [1.378, 5.684, 6.822], [8.289, 9.32, 14.96], [2.137, 4.015, 11.073], [9.22, 2.458, 9.923], [0.21, 0.043, 11.137], [4.754, 1.205, 6.309], [3.985, 2.627, 6.646], [6.05, 9.619, 10.77], [8.504, 9.588, 12.572], [5.816, 10.239, 8.279], [1.142, 0.468, 6.091], [1.661, 3.709, 12.555], [9.658, 3.0, 8.531], [0.163, 0.326, 13.725], [2.437, 2.69, 6.097], [8.795, 1.632, 12.24], [10.167, 6.987, 8.277], [7.585, 5.574, 11.099], [4.938, 9.551, 13.512], [4.506, 6.159, 15.636], [7.506, 3.908, 5.183], [1.364, 8.204, 10.527], [5.793, 0.363, 9.846], [3.308, 9.922, 7.401], [4.742, 4.71, 13.322], [5.055, 7.336, 6.239], [0.469, 9.46, 9.963], [9.053, 7.446, 9.329], [6.405, 5.582, 9.874], [6.83, 1.606, 10.281], [9.445, 8.911, 9.77], [4.021, 9.768, 14.804], [1.452, 8.335, 6.497], [1.031, 9.946, 8.497], [2.351, 6.959, 10.18], [3.85, 3.882, 10.758], [5.306, 8.948, 6.015], [1.677, 5.468, 10.532], [3.251, 2.227, 17.591], [5.923, 6.235, 5.373], [10.247, 4.506, 8.683], [1.723, 9.815, 7.076], [6.281, 4.722, 5.944], [6.855, 5.044, 7.434], [4.933, 3.802, 6.016], [8.547, 2.899, 7.352], [9.44, 5.187, 6.279], [0.447, 2.175, 7.946], [0.943, 2.064, 6.376], [4.836, 10.209, 6.973], [9.644, 0.206, 12.4], [8.056, 2.387, 11.023], [6.187, 2.744, 18.068], [0.728, 9.383, 18.136], [0.878, 6.384, 23.694], [0.873, 8.826, 23.755], [9.627, 2.438, 23.332], [2.623, 6.433, 21.735], [4.373, 6.383, 23.692], [2.624, 1.186, 21.751], [2.624, 7.679, 23.324], [4.477, 3.901, 18.388], [8.379, 0.435, 15.032], [9.624, 9.158, 21.942], [7.863, 7.807, 19.922], [6.126, 2.438, 23.333], [7.851, 8.907, 16.488], [6.139, 1.374, 19.627], [9.575, 8.037, 18.075], [2.724, 6.582, 19.607], [6.121, 6.437, 21.734], [2.63, 10.188, 18.204], [0.877, 5.02, 22.217], [2.624, 3.904, 21.935], [7.875, 8.826, 23.757], [0.875, 3.582, 23.751], [7.846, 0.088, 20.124], [9.624, 7.682, 23.325], [7.965, 2.593, 19.837], [4.41, 7.82, 19.957], [1.021, 7.817, 19.575], [9.536, 2.909, 17.753], [4.322, 2.562, 19.861], [9.666, 6.784, 19.704], [4.375, 10.272, 22.233], [0.624, 0.157, 16.284], [9.627, 6.434, 21.738], [0.636, 4.27, 18.163], [7.876, 10.274, 22.235], [6.126, 3.908, 21.938], [7.876, 1.14, 23.71], [2.625, 2.435, 23.333], [0.875, 10.272, 22.234], [9.628, 3.904, 21.933], [7.878, 5.02, 22.214], [0.878, 1.138, 23.71], [4.373, 8.824, 23.753], [9.699, 1.494, 19.585], [4.376, 1.138, 23.708], [7.812, 5.251, 20.098], [4.369, 5.235, 20.049], [0.688, 5.454, 16.452], [9.509, 0.064, 18.231], [6.126, 9.162, 21.945], [7.878, 3.583, 23.748], [6.125, 1.19, 21.751], [6.124, 7.68, 23.324], [0.858, 0.096, 20.039], [7.813, 9.27, 18.472], [2.472, 5.114, 14.636], [4.374, 5.02, 22.216], [2.624, 9.158, 21.942], [1.042, 2.55, 19.322], [9.626, 1.184, 21.752], [1.128, 8.151, 16.375], [7.873, 6.385, 23.688], [3.148, 7.527, 17.896], [2.677, 1.247, 19.55], [0.833, 5.285, 19.979], [6.113, 10.45, 18.208], [4.374, 3.581, 23.749], [7.802, 4.024, 18.431], [4.429, 9.148, 18.312], [6.112, 6.623, 19.655], [7.83, 6.133, 16.095], [9.77, 8.526, 14.794], [6.527, 8.846, 12.506], [4.385, 0.034, 20.053], [9.588, 6.8, 16.384], [1.893, 2.508, 15.308], [4.579, 8.986, 16.132], [2.432, 6.551, 16.347], [0.843, 9.457, 15.003], [4.918, 5.568, 11.598], [6.071, 5.219, 18.156], [4.302, 3.518, 15.726], [6.136, 7.89, 18.045], [9.929, 1.57, 15.372], [6.32, 7.377, 16.011], [1.272, 3.821, 14.273], [2.67, 4.996, 18.05], [2.48, 9.265, 14.38], [9.431, 5.438, 18.217], [10.128, 3.45, 14.521], [6.733, 6.466, 12.136]]}, "run_times": ["melt and quench of 2 cells with the learned potential PET-MAD, 64 runs (165 atoms): 1,991 to 5,880 s each on 4 vCPUs (AMD EPYC, Intel Xeon).", "r²SCAN relaxation, 128 runs (165 atoms): 129 to 1,307 s each on 16 vCPUs (AMD EPYC, Intel Xeon).", "HSE06 single point, 4 runs (165 atoms): 437 to 1,139 s each on 16 vCPUs (AMD EPYC, Intel Xeon)."]}